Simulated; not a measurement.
{"title": "A matched pair for the selective deposition of Ru: Ru(EtCp)₂, with BuCCH as the inhibitor, on Cu(111) and on SiOCH", "precursor": "Ru(EtCp)₂ [bis(ethylcyclopentadienyl)ruthenium]", "inhibitor": "BuCCH [1-hexyne]", "co-reactant": "H₂ [hydrogen]", "series": ["Selective deposition: Ru(EtCp)₂ [bis(ethylcyclopentadienyl)ruthenium], after each inhibitor, on two surfaces. The first is bare Cu(111), and the second is methylated amorphous SiO₂ (a model of SiOCH), with 2.8 Si–CH₃ and 1.4 OH per nm²"], "method": "Plane-wave PAW DFT, on periodic slabs. Learned potentials quenched any glass and proposed the poses and paths, and r²SCAN+rVV10 refined the lowest, so it gives the structures, bond lengths and charges. The other functionals' energies are single points on those structures, with hybrids only where the slab has a gap. A lower pose or path may exist, and only a few sorts of first reaction were searched. On a layer those were up to three sorts at what is left of the surface, and one attack on the inhibitor.", "known_errors": "Such calculations failed our test of whether they predict a measured selectivity. A kinetic rule, which we fixed beforehand, turned their energies into a call of growth on one surface, on the other, or with no selectivity. It was right for 22 of 50 published cases (44%), where always saying “no selectivity” is right for 25. Of the 25 selective cases it got 6 and had 3 backwards, and it called 9 of the other 25 selective. Where all the functionals agreed it was right for 19 of 38. On 24 further cases it got 11, as does that same guess. This tests the slabs, the energies and that rule together, and says nothing of any one energy's accuracy. The simpler comparisons of rates that are given here weren't tested themselves, and neither they nor the methods' agreement should be read as a forecast of whether or where a film grows. Each surface is one small, ideal patch, which is taken to stay as it is. A rate is that of the most reactive site that was found, however scarce, so a face with few such sites can seem as reactive as one with many. Steps, grain boundaries, dirt, later reactions, the precursor's decomposition in the gas and the growth of nuclei are left out, so a ratio of first steps' rates isn't a film's selectivity. This method's transition states missed our check against measurements: r²SCAN+rVV10 put 18 of 19, mostly of small molecules on silicon and metals, lower against the gas than experiments do, and was off by 0.38 eV on average (76% of their mean size, or 3.7 decades in a rate at 250 °C), and rev-vdW-DF2 by 0.30 eV (59%). A second check judged r²SCAN+rVV10's mean errors by pass marks that we fixed beforehand. Its measurements are mostly of small molecules, and its desorptions mostly of weakly bound ones, near 200 K. The 55 free-energy barriers to desorption from metals were 22% off, mostly too high, which passes, but is no better than guessing one value for all (rev-vdW-DF2 was 30% off, mostly too low, and misses). Without Au and Ag r²SCAN+rVV10's error is 32%, which would miss. The 31 on bare oxides and graphite were 18% off, which passes (rev-vdW-DF2 was 29% off, and misses). The 20 prefactors of desorption were 1.5 decades off, mostly too high, which only just passes, but is no better than guessing one value for all. The 16 free-energy barriers to a first reaction on metals were 26% off, mostly too low, which misses (rev-vdW-DF2 was 26% off, mostly too low, and misses). The 14 free-energy barriers to a layer's decomposition on metals were 51% off, mostly too high, which misses, and is no better than guessing one value for all (rev-vdW-DF2 was 50% off, and misses). The worst was four times too high, in a perfect layer that left its fragments no free site, and 3 more layers gave no value. The 10 chances that a precursor reacts at a collision were 4.2 decades off, too high in 8, which misses, and is no better than guessing one value for all (rev-vdW-DF2 was 4.0 decades off, too high in 8, and misses). About half of those references are our estimates from the dose that saturates a face, whereas the calculation is for its best site. The 12 chances that H₂ or CH₄ reacts at a collision with a metal were 1.6 decades off, too high in 12, which passes (rev-vdW-DF2 was 1.0 decades off, too high in 10, and passes). The 43 full layers' densities were 27% off, which misses. On metals the outcome was right for 42 of 43 molecules that react on heating, and 18 of 27 that leave whole, which misses. Another 5 of its slowest cases hadn't ended. No rate was checked for a precursor of Mo, Ru or Hf, on a native oxide, or for any precursor on a layer. The SiOCH slab may not be in its lowest form. ", "definitions": "Energies are electronic ones, in eV, with no zero-point term. A binding energy, a top and a reaction energy count from the surface and the molecule apart, and are negative where they lie lower. A reaction's top is its highest saddle, or what stands in for one, and its products may lie higher still. Its barrier is that top above the whole molecule's bound state, as it's given. No barrier was searched between that state and the gas or a path's start, so the desorption barrier is taken as the binding's size. A reaction's values are those of the site where its path was followed, and its product may lie lower at another. A table of the fastest reaction's rates takes each method's own fastest at each temperature. But on a layer each reaction's way in from the gas was followed too, and gives the top where it's the harder step. A layer's loss counts from the intact layer, with any co-reactant apart. It's that of one of the better-held molecules, so a weaker one may go sooner, and the last ones later. A method that has no value for it is given r²SCAN+rVV10's in the fates. Those and the uptakes are a freshly dosed layer's, before any co-reactant. A star marks what is bound to the surface, and ·H a molecule or ligand that has taken up a hydrogen.", "rates": {"about": "Rates are by transition-state theory, from each named method's energies on r²SCAN+rVV10's structures, with a value for each temperature. The spread is the range of the methods' logarithms. rev-vdW-DF2 and optB88-vdW are close kin, so their agreement shows little. Gases are ideal, with their translation, rigid rotation, symmetry number and spin. Calculated vibrations are r²SCAN+rVV10's harmonic ones, of the whole molecule and of the surface's light atoms that it engages. A small imaginary one counts as real, and any under 50 cm⁻¹ is raised to that. Estimated vibrations come from a rule of ours, which turns a gas's rigid motions into soft vibrations and is fitted to calculated ones, so their prefactors are only typical ones. On 919 calculated states, most of them outside that fit, it misses the free energy's thermal part by 12% on average (about 13-fold in a rate at 280 °C), and by far more with bulky ligands, so it's shifted to match a like calculated state where there is one. For a bulky precursor that is bonded or reacting on an insulator's layer, that shift instead comes from fits of ours to how tightly its structure is held, made on about 4,000 calculated states. With each face left out in turn, they miss those states' thermal part by 5% on average (about threefold in a rate at 250 °C). They're less sure in the most crowded states, and at a top that is no saddle. On a conductor's layer the same fits are used, and are less sure, since they were made on insulators. They're corrected there by half of their mean miss on the clean face, for that precursor or else for others. Every site is taken to cover 0.2 nm², to match the calculated one, to ignore its neighbours and to trap each molecule that strikes it while it's empty. Desorption follows from that by detailed balance. “At once” marks a constant over kT/h, about 10¹³ s⁻¹, where this theory fails and no spread is given. A reaction's rate is how fast an unreacted site is converted for good, if that were its only reaction. A product can fall back until its by-product leaves, or until a further step uses it up, which is assumed to take a second. Only the time that a site spends unreacted is counted, so a rate can exceed that step's. A layer's group that leaves as a molecule counts as lost only once it's in the gas. An H atom that splits off an arriving molecule on a metal is assumed not to return. The rate includes the wait for a molecule, so it can't exceed the collisions, and methods that all reach that limit may still differ on the barrier. Tunnelling, other conformers and a weakly bound molecule's free gliding are left out, so the spread isn't the whole error. These are single steps on an ideal face, and not rates of growth.", "celsius": [150, 250, 350], "pressures_Pa": {"precursor": 10, "inhibitor": 100, "co-reactant": 100}}, "surfaces": {"Cu(111)": {"is": "bare Cu(111)", "work_function_eV": {"r²SCAN+rVV10": 4.93}}, "SiOCH": {"is": "methylated amorphous SiO₂ (a model of SiOCH), with 2.8 Si–CH₃ and 1.4 OH per nm²", "note": "This is one patch of 1.5 nm² of one glass, whose sites differ from each other and from other patches'. It has strained small rings, and hollows about 5 Å deep. Its methyls are all on top, where a real low-k film also has them inside, and often pores.", "slab's_band_edges_from_the_vacuum_eV": {"r²SCAN+rVV10": {"highest_filled": -7.73, "lowest_empty": -1.43}, "HSE06-D3(BJ)": {"highest_filled": -8.57, "lowest_empty": -1.24}}}}, "precursor_on_the_clean_surfaces": {"Cu(111)": {"cell": "0.88 nm², 64 atoms before the gas, 4×4 k-points and 510 eV", "whole_molecule": {"shortest_distances_Å": {"its H to the face's Cu": 2.29}, "bader_charge_of_the_bound_molecule_e": -0.06, "binding_energy_eV": {"r²SCAN+rVV10": -1.11, "rev-vdW-DF2": -0.88, "optB88-vdW": -1.16, "spread": "0.28 eV (25%)"}, "vibrations": "calculated", "desorption": {"log10_prefactor_per_second_at_250_C": 16.8, "log10_rate_constant_per_second": {"r²SCAN+rVV10": [4.1, 6.6, 8.2], "rev-vdW-DF2": [6.8, 8.8, 10.0], "optB88-vdW": [3.6, 6.1, 7.8], "spread": [3.2, 2.7, 2.2]}}}, "fastest_reaction_by_r²SCAN+rVV10_at_250_C": {"equation": "Ru(EtCp)₂ → C₁₄H₁₇Ru* + H*, by C–H scission", "doubts": ["Some of these results are doubtful; see the notes after them."], "sort": "scission of one of its C–H bonds", "lengths_at_its_top_Å": {"C–H, parting": 1.61}, "bader_charge_of_the_gas's_atoms_at_its_end_e": -0.65, "reaction_energy_eV": {"r²SCAN+rVV10": -1.02, "rev-vdW-DF2": -0.47, "optB88-vdW": -0.62, "spread": "0.55 eV (54%)"}, "vibrations": "calculated and estimated", "log10_prefactor_per_second_at_250_C": 12.4, "notes_on_the_results": {"doubts": ["By r²SCAN+rVV10 at 250 °C its H could return within a second, so its rate holds only if that H is carried off.", "On its path the molecule comes near its periodic image, so the values include that contact."]}}, "other_reactions": [{"equation": "Ru(EtCp)₂ → Ru(EtCp)* + EtCp*", "doubts": ["Its top is the highest structure on the lowest way through all that DFT's search calculated, and may be no true saddle.", "Some of these results are doubtful; see the notes after them."], "r²SCAN+rVV10": {"reaction_energy_eV": -0.8}, "notes_on_the_results": {"doubts": ["At 250 °C its product mostly falls back.", "On its path the molecule comes near its periodic image, so the values include that contact."]}}]}, "SiOCH": {"cell": "1.45 nm², 109 atoms before the gas, 1×1 k-points and 540 eV", "whole_molecule": {"shortest_distances_Å": {"its C to the face's H": 2.1}, "bader_charge_of_the_bound_molecule_e": 0.03, "binding_energy_eV": {"r²SCAN+rVV10": -0.84, "rev-vdW-DF2": -0.77, "optB88-vdW": -1.1, "HSE06-D3(BJ)": -0.97, "ωB97M-V": -0.9, "spread": "0.33 eV (39%)"}, "vibrations": "calculated", "desorption": {"log10_prefactor_per_second_at_250_C": 17.3, "log10_rate_constant_per_second": {"r²SCAN+rVV10": [8.6, 10.3, 11.4], "rev-vdW-DF2": [9.3, 10.9, 11.9], "optB88-vdW": [5.5, 7.8, 9.3], "HSE06-D3(BJ)": [7.0, 9.0, 10.3], "ωB97M-V": [7.8, 9.6, 10.8], "spread": [3.8, 3.1, 2.6]}}}, "fastest_reaction_by_r²SCAN+rVV10_at_250_C": {"equation": "O–H* + Ru(EtCp)₂ → O–Ru(EtCp)* + EtCpH", "doubts": ["Some of these results are doubtful; see the notes after them."], "sort": "exchange of its EtCp with the face's O–H", "lengths_at_its_top_Å": {"O–H, parting": 1.24, "H–C, forming": 1.35, "Ru–O, forming": 2.17}, "reaction_energy_with_the_by_product_in_the_gas_eV": {"r²SCAN+rVV10": 1.98, "rev-vdW-DF2": 1.89, "optB88-vdW": 1.57, "HSE06-D3(BJ)": 1.96, "ωB97M-V": 2.02, "spread": "0.45 eV (23%)"}, "desorption_barrier_of_the_by_product_eV": {"r²SCAN+rVV10": 1.73, "rev-vdW-DF2": 1.62, "optB88-vdW": 1.71, "HSE06-D3(BJ)": 1.57, "ωB97M-V": 1.57, "spread": "0.16 eV (9%)"}, "vibrations": "calculated", "log10_prefactor_per_second_at_250_C": 12.2, "notes_on_the_results": {"doubts": ["A stretch of its way has no located saddle, and a higher one may lie there."]}}}}, "inhibitor_on_the_clean_surfaces": {"Cu(111)": {"cell": "0.88 nm², 64 atoms before the gas, 4×4 k-points and 510 eV", "whole_molecule": {"shortest_distances_Å": {"its C to the face's Cu": 2.02}, "its_most_stretched_bond": "C–C, by 14%", "bader_charge_of_the_bound_molecule_e": -0.7, "binding_energy_eV": {"r²SCAN+rVV10": -2.04, "rev-vdW-DF2": -1.55, "optB88-vdW": -1.49, "spread": "0.55 eV (27%)"}, "vibrations": "calculated", "desorption": {"log10_prefactor_per_second_at_250_C": 18.9, "log10_rate_constant_per_second": {"r²SCAN+rVV10": [-4.9, -0.3, 2.8], "rev-vdW-DF2": [0.9, 4.4, 6.7], "optB88-vdW": [1.6, 5.0, 7.2], "spread": [6.5, 5.3, 4.4]}}}, "fastest_reaction_by_r²SCAN+rVV10_at_250_C": {"equation": "BuCCH → C₆H₉* + H*, by C–H scission", "doubts": ["Some of these results are doubtful; see the notes after them."], "sort": "scission of its C–H bond", "lengths_at_its_top_Å": {"C–H, parting": 1.55}, "bader_charge_of_the_gas's_atoms_at_its_end_e": -0.81, "reaction_energy_eV": {"r²SCAN+rVV10": -1.56, "rev-vdW-DF2": -1.04, "optB88-vdW": -1.03, "spread": "0.53 eV (34%)"}, "vibrations": "calculated", "log10_prefactor_per_second_at_250_C": 14.2, "notes_on_the_results": {"doubts": ["By r²SCAN+rVV10 at 250 °C its H could return within a second, so its rate holds only if that H is carried off."]}}}}, "inhibitor_layers": {"Cu(111)": {"form": "a layer of C₆H₉ from BuCCH, held by C–Cu bonds (BuCCH → C₆H₉* + ½ H₂)", "molecules_in_the_cell": 9, "molecules_per_nm2": 6.1, "height_Å": 8.3, "bonds_to_the_face": {"C–Cu": {"for_each_molecule": 3.0, "mean_Å": 2.05}}, "share_of_the_face_hidden_from_above": 0.98, "widest_opening_from_above_Å": 0.3, "widest_opening_with_one_missing_Å": 2.9, "energy_of_adding_the_first_eV": {"r²SCAN+rVV10": -1.28, "rev-vdW-DF2": -0.9, "optB88-vdW": -0.93, "spread": "0.38 eV (30%)"}, "loss_by_H₂": {"equation": "C₆H₉* + H₂ → BuCCH + H*", "doubts": ["Some of these results are doubtful; see the notes after them."], "reaction_energy_with_the_by_product_in_the_gas_eV": {"r²SCAN+rVV10": 1.37, "rev-vdW-DF2": 1.22, "optB88-vdW": 1.5, "spread": "0.28 eV (20%)"}, "the_same_with_the_product_settled_to_a_lower_form_which_the_rates_do_not_use_eV": {"r²SCAN+rVV10": 1.1, "rev-vdW-DF2": 0.98, "optB88-vdW": 1.28, "spread": "0.30 eV (27%)"}, "vibrations": "calculated", "notes_on_the_results": {"doubts": ["Another proposed path, which might be lower, came to nothing in DFT.", "A stretch of its way has no located saddle, and a higher one may lie there.", "This is of H₂'s binding. No bound state of the whole molecule was found."]}}}, "SiOCH": {"no_layer": "No layer was built, since by r²SCAN+rVV10 the whole molecule leaves within a second even at 100 °C, and no reaction that was found would leave a lasting product within an hour at 1 kPa and up to 400 °C."}}, "precursor_on_a_full_layer": {"Cu(111)": {"note": "These take the layer as given, though r²SCAN+rVV10 doesn't show it to stay at 150 °C.", "cell": "1.48 nm², with 243 atoms in the slab and its layer, 2×2 k-points and a cutoff of 510 eV", "not_searched": ["No attack on the inhibitor was searched, since none of the usual sorts suits it and this precursor."], "whole_molecule": {"shortest_distances_Å": {"its C to an inhibitor's H": 2.65}, "height_of_its_Ru_above_the_undisturbed_layer's_highest_heavy_atom_Å": 4.7, "bader_charge_of_the_bound_molecule_e": 0.0, "binding_energy_eV": {"r²SCAN+rVV10": -0.41, "rev-vdW-DF2": -0.36, "optB88-vdW": -0.57, "spread": "0.21 eV (51%)"}, "vibrations": "estimated", "desorption": {"log10_rate_constant_per_second": {"r²SCAN+rVV10": ["at once", "at once", "at once"], "rev-vdW-DF2": ["at once", "at once", "at once"], "optB88-vdW": [12.8, "at once", "at once"]}}}}}, "precursor_on_a_layer_with_one_molecule_missing": {"Cu(111)": {"note": "These take the layer as given, though r²SCAN+rVV10 doesn't show it to stay at 150 °C.", "cell": "1.48 nm², with 228 atoms in the slab and its layer, 2×2 k-points and a cutoff of 510 eV", "not_searched": ["No attack on the inhibitor was searched, since none of the usual sorts suits it and this precursor.", "The products of scission of its Ru–EtCp bond didn't keep their bonds as DFT relaxed them."], "whole_molecule": {"shortest_distances_Å": {"its H to an inhibitor's H": 1.93}, "height_of_its_Ru_above_the_undisturbed_layer's_highest_heavy_atom_Å": 1.9, "bader_charge_of_the_bound_molecule_e": 0.01, "binding_energy_eV": {"r²SCAN+rVV10": -0.74, "rev-vdW-DF2": -0.63, "optB88-vdW": -1.0, "spread": "0.37 eV (50%)"}, "vibrations": "estimated", "desorption": {"log10_prefactor_per_second_at_250_C": 18.2, "log10_rate_constant_per_second": {"r²SCAN+rVV10": [10.8, 12.2, "at once"], "rev-vdW-DF2": [12.1, "at once", "at once"], "optB88-vdW": [7.6, 9.7, 11.0], "spread": [4.5, null, null]}}}, "fastest_reaction_by_r²SCAN+rVV10_at_250_C": {"equation": "Ru(EtCp)₂ → C₁₄H₁₇Ru* + H*, by C–H scission", "doubts": ["Some of these results are doubtful; see the notes after them."], "sort": "scission of one of its C–H bonds", "lengths_at_its_top_Å": {"C–H, parting": 1.82}, "reaction_energy_eV": {"r²SCAN+rVV10": 0.89, "rev-vdW-DF2": 1.4, "optB88-vdW": 1.09, "spread": "0.51 eV (57%)"}, "vibrations": "estimated", "log10_prefactor_per_second_at_250_C": 11.9, "notes_on_the_results": {"doubts": ["By r²SCAN+rVV10 at 250 °C its H could return within a second, so its rate holds only if that H is carried off.", "The search moved inhibitors by up to 1.5 Å across the face, and the energies include that. No barrier to those moves was calculated, so the layer may block more than this shows."]}}}}, "comparison": {"about": "These are calculated steps on ideal slabs, and no forecast of whether or where a film grows, even where the methods agree. A rule that we built on such steps called 22 of 50 published cases of selective deposition rightly (44%), where always saying “no selectivity” gets 25. What follows comes from the same states as the rates above. The precursor's uptake is how often an empty site gains it for at least a second. Where the bound molecule stays that long, every collision is assumed to count, less any that a calculated saddle before that state turns back. Otherwise it's the collisions times the chance of its likeliest reaction that leaves its central atom there. It has a range where a product can fall back or carry that atom off, or where the whole molecule, if it ignored its neighbours, would fill most sites but leaves within a second, as the further step that uses that state up takes a second or no time. Where r²SCAN+rVV10 has a by-product leave within that second, its calculated exit is the further step, and gives no range. By our own criterion the inhibitor stays where a lone molecule takes the layer's form within 100 s at 100 Pa, and then can't return to the gas within a second. A form that loses an H to a metal, or an acidic one to a bare metallic nitride's N or a metal's adsorbed O (whose hop to the metal is assumed), stays instead unless it's over 0.2 eV uphill in free energy, with that H adsorbed or gone as H₂ at 0.1 Pa, and always where we lack the H's energy. The layer is then taken to be complete, unless heat removes one of its molecules, or takes one over the top of a scission on a metal (other than a β hydrogen's), within a second, which may only thin it, and the precursor then has no rate. Nor has it where a form that wouldn't last crosses such a top, or loses one of two fragments other than H, sooner than it returns to the gas. Otherwise, where no form stays the surface is taken to be clean, though a few molecules may still break there, and where only another form does, whose layer wasn't calculated, the precursor has no rate. A layer is full by our own cut-off on what a further molecule gains, and a missing molecule's site is as it was before the inhibitor came. Further bonds, cross-links and reactions of a molecule's leftover ligands are left out, and only a few sorts of loss were searched. A form that has given off a by-product is assumed not to return, though on a hydroxylated oxide it might, by taking a neighbouring OH's proton.", "the_inhibitor's_fate": {"Cu(111)": {"note": "These leave out its decomposition, which has no calculated rate.", "r²SCAN+rVV10": ["stays in another form", "stays unless it decomposes", "stays unless it decomposes"], "rev-vdW-DF2": ["reacts too slowly to stay", "stays unless it decomposes", "stays unless it decomposes"], "optB88-vdW": ["reacts too slowly to stay", "stays unless it decomposes", "stays unless it decomposes"]}, "SiOCH": {"r²SCAN+rVV10": ["reacts too slowly to stay", "reacts too slowly to stay", "reacts too slowly to stay"], "rev-vdW-DF2": ["reacts too slowly to stay", "reacts too slowly to stay", "reacts too slowly to stay"], "optB88-vdW": ["reacts too slowly to stay", "reacts too slowly to stay", "reacts too slowly to stay"], "HSE06-D3(BJ)": ["reacts too slowly to stay", "reacts too slowly to stay", "reacts too slowly to stay"], "ωB97M-V": ["reacts too slowly to stay", "reacts too slowly to stay", "reacts too slowly to stay"]}}, "log10_of_the_precursor's_uptake_on_Cu(111)_over_that_on_SiOCH": {"without the inhibitor": {"r²SCAN+rVV10": ["16.4 to 22.8", 15.8, 12.6], "rev-vdW-DF2": ["12.1 to 15.0", 11.2, 8.9], "optB88-vdW": ["9.4 to 18.1", 9.8, 7.6], "spread": [7.8, 6.0, 5.0]}}, "at_250_C": {"the inhibitor": "By r²SCAN+rVV10, on Cu(111) the inhibitor stays unless it decomposes, and on SiOCH it reacts too slowly to stay. On Cu(111) the layer's form lasts only if the H that it loses is carried off. On Cu(111) no rate is given for the layer's loss by heat.", "without the inhibitor": "By r²SCAN+rVV10, on Cu(111) the precursor is taken up by reacting (Ru(EtCp)₂ → C₁₄H₁₇Ru* + H*, by C–H scission), at about 10^1 s⁻¹. On Cu(111) that holds only if the H that it loses doesn't return. On SiOCH the precursor is taken up by reacting (O–H* + Ru(EtCp)₂ → O–Ru(EtCp)* + EtCpH), at under 10^-10 s⁻¹. On SiOCH part of that reaction's way has no calculated top, so the rate may be too high. Its calculated uptake is at least tenfold faster on Cu(111) by all 3 methods."}}, "run_times": {"about": "Measured hours of all the calculations that this pair draws on, most of which other records share. A card is a GPU.", "programs": ["dft", "dft", "PET-MAD-S 1.6.0", "simple-dftd3 1.7"], "r²SCAN+rVV10": {"core_hours": 1747.55, "card_hours": 0.04}, "rev-vdW-DF2": {"core_hours": 219.31}, "optB88-vdW": {"core_hours": 216.77}, "HSE06-D3(BJ)": {"core_hours": 1.56, "card_hours": 0.08}, "ωB97M-V": {"core_hours": 5.19, "card_hours": 0.18}, "searches, and other runs": {"core_hours": 629.59, "card_hours": 0.24}}}